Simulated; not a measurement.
{"formula": "CsBeF3", "space_group": "Pnma", "property": "spin–orbit splittings at the band edges", "method": {"name": "r²SCAN with spin–orbit coupling", "program": "dft", "known_error": "In our tests on 11 semiconductors with no atom heavier than tellurium, r²SCAN's split-off energies were typically 5% under the measured ones (in Carrier and Wei, arXiv:cond-mat/0403409), while its gaps are usually too narrow, and its spin splittings have had only one test against measurement (Sakano et al., arXiv:1205.3005)."}, "notes": ["The bands, and so the gap, were made self-consistent with spin–orbit coupling, with no atom moved.", "The crystal has an inversion, which with time reversal keeps every level twofold, so no band's spins are split.", "Coordinates of k are in the reciprocal axes of the conventional cell.", "The remaining notes are on the crystal's structure and ground state.", "The gap of a halide in r²SCAN is typically 25 to 35% too narrow, by our tests."], "structure": {"cell": {"a": 4.823, "b": 6.047, "c": 12.523}, "sites": [["Cs", "4c", 0.2336, 0.25, 0.105], ["Be", "4c", 0.3192, 0.25, 0.8203], ["F", "4c", 0.1411, 0.25, 0.7135], ["F", "8d", 0.2366, 0.5392, 0.382]], "relaxed_in": "r²SCAN", "starting_structure": "a measured one from the Crystallography Open Database"}, "values": {"r²SCAN_gap_without_the_coupling_eV": 7.66, "r²SCAN_gap_with_the_coupling_eV": 7.65, "valence_top_at": "near k = (0, 0.46, 0)", "conduction_bottom_at": "Γ", "valence_spin_splitting_meV": 0, "valence_spin_splitting_coefficient_α_eV_Å": 0, "conduction_spin_splitting_meV": 0, "conduction_spin_splitting_coefficient_α_eV_Å": 0}, "ground_state": {"method": "r²SCAN", "program": "dft", "energy_above_hull_meV_per_atom": 0, "magnetic_order": "none"}, "notes_on_the_results": {"notes": ["Without the coupling, neither edge is a threefold level that lies clear of the other bands, so no split-off energy is given."]}, "run_times": {"this_property": ["r²SCAN+SOC single point with band energies (20 atoms, 24 k-points, with a search for the band edges over many further k-points): 19 s on 16 vCPUs (AMD EPYC)."]}}